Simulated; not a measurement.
{"formula": "MnNi3Pt12", "space_group": "P4/mmm", "property": "magnetic ground state among collinear orders", "method": {"name": "r²SCAN", "program": "dft", "known_error": "On metals of V to Ni other than oxides and halides in our tests, it told rightly whether a magnet has a net moment or is an antiferromagnet in 82 of 96, made strong magnets' net moments 14% too large on average, and gave moments to 13 of 22 that have no magnetic order. Its competing phases and elements may have used any of our builds. Put on one zero, their energies agreed within 0.13 meV per atom in nine of ten, but about one magnetic run in fifty ended in another state."}, "notes": ["The moments are spins alone, and a site's is that within a sphere whose radius is about 0.4 of its atom's shortest bond.", "A label such as Ni1 counts that element's sites, in the structure's order.", "The values with spin–orbit coupling rest on a further run, with no atom moved and the spins started along c. All the others leave it out.", "Plain r²SCAN's moments in the antiferromagnetic metals that we tested were about right where the measured ones are large, but 1 to 2 μB too high where those are about 2 μB or less. Plain r²SCAN also gives moments, small or large, to many metals that have no magnetic order."], "caution": "Some of these results are doubtful; see the notes after them.", "structure": {"cell": {"a": 3.871, "c": 15.44}, "sites": [["Mn", "1a", 0, 0, 0], ["Ni", "1b", 0, 0, 0.5], ["Ni", "2g", 0, 0, 0.253], ["Pt", "1c", 0.5, 0.5, 0], ["Pt", "1d", 0.5, 0.5, 0.5], ["Pt", "2h", 0.5, 0.5, 0.2519], ["Pt", "4i", 0, 0.5, 0.1281], ["Pt", "4i", 0, 0.5, 0.376]], "relaxed_in": "r²SCAN", "starting_structure": "a calculated one from the Alexandria database"}, "values": {"magnetic_order": "antiferromagnetic", "kind_of_order_is_decided_in_this_method": false, "net_moment_μB_per_formula_unit": 0.0, "site_moments_μB": {"Mn": [4.12, -4.12], "Ni1": [1.04, -1.04], "Ni2": [1.05, -1.05]}, "with_spin_orbit": {"sizes_of_spin_moments_μB": {"Mn": 4.09, "Ni": 1.02}}, "without_it_on_the_same_k_points": {"sizes_of_spin_moments_μB": {"Mn": 4.12, "Ni": 1.06}}, "list_of_orders": [{"order": "parallel spins", "energy_meV_per_magnetic_atom": 0}, {"order": "the ground state's order (spins opposed in all of the Mn–Mn pairs at 3.86 Å and none at 15.50 Å)", "energy_meV_per_magnetic_atom": 11.9}, {"order": "parallel spins on Mn with Ni1 and Ni2 opposed", "energy_meV_per_magnetic_atom": 14.8}, {"order": "spins opposed in half of the Mn–Mn pairs at 3.86 Å and none at 15.50 Å", "energy_meV_per_magnetic_atom": 17.1}]}, "ground_state": {"method": "r²SCAN", "program": "dft", "energy_above_hull_meV_per_atom": 18}, "notes_on_the_results": {"notes": ["By their coarse meshes of k-points, the list's energies can be several meV off.", "The magnetic order is undecided, since the lowest states are too close to rank with confidence. One of them has a net moment of 9.2 μB per formula unit, and the values are for another. Spins are opposed in all of the Ni1–Ni2 pairs at 3.81 Å and in all of the Mn–Mn pairs at 3.87 Å.", "This is the lowest state found from eight collinear starts. The list's distances and energies, per Mn or Ni atom, are from rougher runs with fewer k-points, on the structure relaxed from parallel spins. With the two compared states relaxed and with the full k-points, this state lies 0.2 meV per Mn or Ni atom below parallel spins. The list leaves out further states, from +22 up."]}}